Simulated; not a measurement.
{"title": "Dissociative adsorption, on bare W(110): Ru(dmbd)(CO)₃ dissociates at its bond to CO", "sort": "dissociative adsorption", "process": "Steps of this sort occur in chemical vapour and atomic layer deposition. These molecules and this surface are one of many combinations that were calculated for comparison, and need not be a working process.", "equation": "Ru(dmbd)(CO)₃ → Ru(dmbd)(CO)₂* + CO*", "notation": "A star marks what is bound to the surface. dmbd is 2,3-dimethylbutadiene and CO is carbonyl.", "surface": "bare W(110)", "molecules": ["Ru(dmbd)(CO)₃, tricarbonyl(2,3-dimethylbutadiene)ruthenium"], "series": [{"series": "on several surfaces: Ru(dmbd)(CO)₃ dissociates at its bond to CO", "what_changes": "the surface", "here": "bare W(110)"}], "method": {"slab": "The slab was cut from the bulk crystal, with 4 atomic layers. The lowest 2 are held at the bulk's places. The cell has r²SCAN+rVV10's own lattice constants. For this record DFT relaxed all but the 32 held atoms of the slab's 64 (W₆₄), in a periodic cell of 10.95 by 10.95 Å at 109° (1.13 nm²) that is 27.5 Å high.", "dft": "Plane-wave PAW DFT in our DFT code, with a cutoff of 540 eV (around which the plane waves fade out), a 3×3 mesh of k-points centred on Γ, Gaussian smearing of 0.2 eV and a dipole correction. Each gas is one molecule in a box, at the same cutoff. Structures were converged on r²SCAN+rVV10's own forces, to 0.03 eV/Å unless a doubt says otherwise, by our optimiser, in which a learned potential only chooses the next point. Each energy is then a single point with a search for lower electronic states, magnetic ones included. The values in rev-vdW-DF2 and RPBE are such single points on r²SCAN+rVV10's structures, and not those methods' own minima or saddles. RPBE has no dispersion term, so can put a state that dispersion binds, as it does a large adsorbed molecule, far too high.", "search": "Paths were searched with the potential PET-MAD (PET-MAD-S 1.6, learned from r²SCAN without spin), with D3(BJ) added. From 8 choices of reacting atoms it relaxed 224 poses with the bonds half made, tried to climb from 32 of them to saddles, and drove the bonds from 52 other starts, and found 2 paths, repeats included. The choices were of these sorts: over one W atom; with the molecule's Ru brought to a W atom bonded to ten W, and its C to a W atom bonded to ten W; with only the ligand brought to a W atom bonded to ten W. A second learned potential made 187 further searches for saddles and relaxed 200 poses of the adsorbed gas. 4 of the lowest paths were then tried in DFT. The record gives one that runs downhill from the gas if there is one, and otherwise the lowest, preferring those without side reactions. Each saddle has a negative curvature in DFT, and was followed down on both sides. A lower path, or another reaction altogether, may exist. Any barrier between the gas and the path's start wasn't searched for in DFT.", "zero_point_terms": "They are harmonic, from the vibrations of 5 atoms at and around the reacting bonds, with all the others held. Each is for r²SCAN+rVV10's own states, and needn't suit a method whose value is between others. None is given for a value whose free molecule isn't wholly among those atoms.", "warnings": "The optimiser's points go through the program's interface for dynamics, which can warn of a trajectory's energy whenever the search jumps to an unrelated structure. A real change of electronic state at a given structure shows against its single point, and is then listed as a doubt."}, "known_errors": ["This sort of step missed our check against measurements. Against 10 barriers from the gas to the dissociation of H₂, CH₄ and NH₃ on elemental metals, derived from experiments, r²SCAN+rVV10 was off by 0.34 eV on average (55% of their mean size), and too low in 9. Of 24 differences over 0.3 eV between those cases, r²SCAN+rVV10 had the right sign in 24, and was off by 0.26 eV (35%) on average. Most of the references are for a rigid face, where ours relaxes. That of H₂ on Ru is on the way in from the gas, where ours is a later saddle. No precursor was checked.", "In 97 random steps of this kind, searched with one potential, a second search with twice the tries found a path more than 0.1 eV lower, or one with no barrier, in 16, where barriers averaged 0.9 eV. Three slower ones hadn't ended, and neither search can find a mechanism that wasn't among its routes.", "On our structures, mostly of non-metals, VASP's single points repeated 133 of r²SCAN+rVV10's barriers to 0.008 eV on average (1% of their mean size), and 159 reaction energies to 0.012 eV (1%). A finer k-mesh moved such values by under 0.01 eV on average (under 1%), and by 0.17 eV at most.", "Energies are electronic ones, extrapolated to no smearing, with no zero-point, thermal or entropy terms and no spin–orbit coupling. They hold for this slab and coverage, and the slab's size wasn't varied for this case."], "reacting_bonds": {"site_and_mechanism": "with the molecule's Ru brought to a W atom bonded to ten W, and its C to a W atom bonded to ten W", "bonds_to_break": ["Ru65–C82"], "pairs_that_the_search_drew_together": ["Ru65–W52", "C82–W53"]}, "outcome": "One saddle was found on the path.", "values": [{"quantity": "barrier"}, {"quantity": "saddle's energy from the gas", "definition": "The energy of the saddle less that of the reactants apart. It's negative where the saddle lies below the gas's level.", "eV": {"r²SCAN+rVV10": -5.37, "rev-vdW-DF2": -4.62, "RPBE": -1.97}, "agreement": "The slab's 2 methods with dispersion agree on the sign, and span 0.75 eV, or 14% of r²SCAN+rVV10's value. RPBE, without dispersion, has the same sign as r²SCAN+rVV10."}, {"quantity": "reverse barrier"}, {"quantity": "adsorption energy", "definition": "The energy of the adsorbed complex less that of the reactants apart. It's negative where the gas binds, before it reacts. Only places near the reacting sites were searched.", "eV": {"r²SCAN+rVV10": -5.74, "rev-vdW-DF2": -5.02, "RPBE": -2.3}, "agreement": "The slab's 2 methods with dispersion agree on the sign, and span 0.72 eV, or 13% of r²SCAN+rVV10's value. RPBE, without dispersion, has the same sign as r²SCAN+rVV10."}, {"quantity": "reaction energy", "definition": "The energy of the path's end less that of the reactants apart. It's negative where the step releases energy. The product is the minimum in which this path ends, and may not be the lowest.", "eV": {"r²SCAN+rVV10": -5.56, "rev-vdW-DF2": -4.82, "RPBE": -2.31}, "agreement": "The slab's 2 methods with dispersion agree on the sign, and span 0.74 eV, or 13% of r²SCAN+rVV10's value. RPBE, without dispersion, has the same sign as r²SCAN+rVV10."}, {"quantity": "reaction energy to the lowest product found", "definition": "The same equation's energy, to the lowest product of a separate search over sites and conformers, which a learned potential proposed and DFT relaxed. No path to that product was calculated. This case's series take this value. Its route or site, before it relaxed: with the molecule's Ru brought to a W atom bonded to ten W, and its C to a W atom bonded to ten W. In it C82 is bonded to O83, W54, W59 and W58.", "eV": {"r²SCAN+rVV10": -6.31, "rev-vdW-DF2": -5.47, "RPBE": -2.81}, "agreement": "The slab's 2 methods with dispersion agree on the sign, and span 0.84 eV, or 13% of r²SCAN+rVV10's value. RPBE, without dispersion, has the same sign as r²SCAN+rVV10."}], "notes": ["The first path began above the adsorbed complex, and had its top at -4.99 eV from the reactants apart in r²SCAN+rVV10. So the potential also drove the step's bonds from that complex, and DFT tried the lowest of those paths. This record gives the second path. The first's last energy is -5.35 eV."], "states": {"about": "All of these are r²SCAN+rVV10's, unless a key names another method. An atom's number is its place in the cell, and a bonded neighbour is any atom within about 1.3 times the sum of the covalent radii, which at a saddle can be a mere contact. Energies count from the surface before the step, with any arriving gas far away. An imaginary wavenumber is from DFT's curvature along a direction that the optimiser's model gave, so its size is a lower limit. Stiff vibrations are the harmonic ones above 1300 cm⁻¹, of the atoms around the reacting bonds alone. Where a molecule has no bound empty level, its LUMO is a state of its box. A d band's centre is taken from 10 eV below the Fermi level to 5 eV above. The dipole is the whole cell's, and is positive where its positive end is on top.", "in_order": [{"state": "the surface before the step", "is": "a minimum", "bonded_neighbours_Å": {"W52": "10 W at 2.68 to 3.16", "W53": "10 W at 2.68 to 3.16"}, "bader_charges_e": {"W52": -0.06, "W53": -0.06}, "work_function_eV": 4.99, "d_band_centres_from_the_fermi_level_eV": {"W52": -0.2, "W53": -0.2}, "dipole_e_Å": 0.06}, {"state": "the arriving gas", "is": "a molecule of RuC₉H₁₀O₃", "lengths_Å": {"Ru65–C82": 1.91}, "stiff_vibrations_per_cm": [2051], "bonded_neighbours_Å": {"Ru65": "C84 1.91, C82 1.91, C86 1.91, C71 2.20, C66 2.20, C69 2.21, C67 2.21", "C82": "O83 1.15, Ru65 1.91"}, "bader_charges_e": {"Ru65": 0.87, "C82": 0.99}, "homo_lumo_gap_eV": {"r²SCAN+rVV10": 4.22}}, {"state": "the adsorbed complex", "is": "a minimum off the path, the lowest that was found with the gas whole, which may lie at another site", "energy_eV": -5.74, "lengths_Å": {"Ru65–C82": 2.02, "C84–W64": 2.16, "C82–W51": 2.16}, "stiff_vibrations_per_cm": [1333], "bonded_neighbours_Å": {"W51": "O83 2.15, C82 2.16, 10 W at 2.67 to 3.16", "W64": "C84 2.16, C86 2.19, 10 W at 2.65 to 3.22, Ru65 2.73", "Ru65": "C86 1.99, C84 2.01, C82 2.02, C71 2.22, C69 2.22, C66 2.22, C67 2.23, W64 2.73, W52 2.86, W63 2.89", "C82": "O83 1.27, Ru65 2.02, W51 2.16, W52 2.21, W63 2.55", "C84": "O85 1.37, Ru65 2.01, W64 2.16, W49 2.21, W52 2.30"}, "bader_charges_e": {"W51": 0.45, "W64": 0.37, "Ru65": 0.7, "C82": 0.03, "C84": -0.26, "sum over the atoms from the gas": -3.25}, "work_function_eV": 4.05, "dipole_e_Å": 0.64, "other_bonds_since_the_reactants": "W49–C84, W49–O85, W51–C82, W51–O83, W52–C82, W52–C84, W59–C86, W59–O87 and 8 more formed"}, {"state": "the path's start", "is": "a minimum", "energy_eV": -5.67, "lengths_Å": {"Ru65–C82": 2.01, "Ru65–W52": 2.94, "C82–W53": 2.18}, "other_bonds_since_the_reactants": "W49–C82, W49–O83, W51–C84, W51–O85, W52–C84, W53–Ru65, W53–C86, W55–O85 and 6 more formed"}, {"state": "the saddle", "is": "a saddle", "energy_eV": -5.37, "lengths_Å": {"Ru65–C82": 2.64, "Ru65–W52": 2.9, "C82–W53": 1.99}, "imaginary_wavenumber_per_cm": 93, "stiff_vibrations_per_cm": [1562], "bonded_neighbours_Å": {"W52": "C84 2.33, 10 W at 2.70 to 3.27, Ru65 2.90", "W53": "C82 1.99, C86 2.33, 10 W at 2.73 to 3.27, Ru65 2.89", "Ru65": "C84 1.95, C86 2.01, C69 2.19, C71 2.19, C67 2.22, C66 2.22, W56 2.70, W53 2.89, W52 2.90", "C82": "O83 1.22, W53 1.99, W49 2.25"}, "bader_charges_e": {"W52": 0.27, "W53": 0.62, "Ru65": 0.6, "C82": 0.25, "sum over the atoms from the gas": -3.17}, "work_function_eV": 4.09, "dipole_e_Å": 0.62, "other_bonds_since_the_reactants": "W49–C82, W49–O83, W51–C84, W51–O85, W52–C84, W53–C86, W55–O85, W56–Ru65 and 5 more formed"}, {"state": "the path's end", "is": "a minimum", "energy_eV": -5.56, "lengths_Å": {"Ru65–C82": 3.01, "Ru65–W52": 2.82, "C82–W53": 2.0}, "stiff_vibrations_per_cm": [1793], "bonded_neighbours_Å": {"W52": "C84 2.38, 10 W at 2.71 to 3.27, Ru65 2.82", "W53": "C82 2.00, C86 2.33, 10 W at 2.73 to 3.27, Ru65 2.90", "Ru65": "C84 1.93, C86 2.01, C69 2.19, C71 2.20, C67 2.21, C66 2.23, W56 2.68, W52 2.82, W53 2.90", "C82": "O83 1.18, W53 2.00, W54 2.45"}, "bader_charges_e": {"W52": 0.24, "W53": 0.58, "Ru65": 0.55, "C82": 0.48, "sum over the atoms from the gas": -2.93}, "work_function_eV": 4.18, "dipole_e_Å": 0.56, "other_bonds_since_the_reactants": "W51–C84, W51–O85, W52–C84, W53–Ru65, W53–C86, W54–C82, W55–O85, W56–Ru65 and 5 more formed"}]}, "structures": {"about": "Positions in Å of the reacting groups and the atoms that hold them, with the vacuum along +z. The slab is periodic in its plane, so two bonded atoms may be printed a cell apart. The minima and saddles are r²SCAN+rVV10's.", "the path's start": "W49 3.61 5.19 12.73; W51 5.43 -0.04 12.64; W52 4.56 2.52 12.78; W53 6.41 5.19 12.82; W54 5.46 7.75 12.63; W55 8.19 -0.04 12.74; W56 7.36 2.55 12.56; W57 9.14 5.22 12.64; W60 10.08 2.60 12.75; Ru65 6.34 3.31 14.98; C66 4.91 3.07 16.65; C67 6.01 2.21 16.90; C68 5.80 0.74 17.11; C69 7.32 2.81 16.90; C70 8.58 2.00 16.98; C71 7.35 4.22 16.71; H72 3.96 2.60 16.44; H73 4.84 4.05 17.09; H74 5.60 0.58 18.17; H75 6.65 0.13 16.82; H76 4.92 0.40 16.56; H77 8.51 1.07 16.41; H78 9.42 2.57 16.58; H79 8.80 1.75 18.02; H80 8.32 4.68 16.55; H81 6.61 4.86 17.18; C82 4.98 4.67 14.38; O83 3.91 5.13 14.86; C84 6.16 1.53 14.03; O85 6.63 0.29 14.37; C86 8.03 3.91 14.01; O87 9.33 3.99 14.40", "the saddle": "W49 3.63 5.16 12.68; W51 5.42 -0.03 12.64; W52 4.57 2.53 12.76; W53 6.43 5.21 12.86; W54 5.46 7.77 12.63; W55 8.19 -0.04 12.74; W56 7.34 2.56 12.56; W57 9.15 5.22 12.67; W60 10.07 2.61 12.74; Ru65 6.31 3.24 14.96; C66 4.66 3.33 16.44; C67 5.52 2.27 16.80; C68 4.99 0.87 16.90; C69 6.92 2.57 16.96; C70 7.95 1.51 17.19; C71 7.30 3.93 16.80; H72 3.65 3.09 16.13; H73 4.77 4.32 16.86; H74 4.68 0.69 17.93; H75 5.71 0.11 16.62; H76 4.10 0.75 16.26; H77 7.74 0.59 16.65; H78 8.94 1.87 16.89; H79 8.00 1.26 18.26; H80 8.36 4.15 16.75; H81 6.67 4.74 17.15; C82 5.12 5.51 14.32; O83 4.09 5.73 14.94; C84 6.19 1.51 14.07; O85 6.65 0.27 14.38; C86 7.96 3.92 14.05; O87 9.29 3.98 14.40", "the path's end": "W49 3.65 5.14 12.66; W51 5.42 -0.03 12.64; W52 4.57 2.53 12.74; W53 6.42 5.23 12.83; W54 5.44 7.78 12.65; W55 8.19 -0.03 12.74; W56 7.33 2.56 12.55; W57 9.14 5.21 12.68; W60 10.06 2.62 12.75; Ru65 6.24 3.21 14.91; C66 4.47 3.51 16.23; C67 5.23 2.42 16.72; C68 4.62 1.06 16.83; C69 6.64 2.64 16.99; C70 7.55 1.53 17.39; C71 7.13 3.95 16.78; H72 3.46 3.30 15.90; H73 4.62 4.53 16.57; H74 4.34 0.88 17.88; H75 5.29 0.26 16.52; H76 3.71 1.00 16.23; H77 7.33 0.60 16.86; H78 8.59 1.80 17.18; H79 7.46 1.34 18.46; H80 8.20 4.10 16.82; H81 6.53 4.83 17.00; C82 5.63 6.12 14.45; O83 5.29 6.62 15.46; C84 6.23 1.47 14.08; O85 6.65 0.23 14.41; C86 7.91 3.92 14.05; O87 9.23 3.98 14.41"}, "run_times": ["search for the step's paths with the learned potential PET-MAD and D3(BJ), 2 runs (87 atoms): 6,844 to 13,553 s each on 16 vCPUs (AMD EPYC).", "first guesses at the step's saddles with the learned potential PET-MAD and D3(BJ), 2 runs (87 atoms): 220 to 247 s each on 16 vCPUs (AMD EPYC, Intel Xeon).", "searches for saddles and their ends with a learned potential, and not DFT, 6 runs (87 atoms): 34 to 931 s each on one shared H100.", "turning groups about their bonds, with no energies, 2 runs: 2 to 3 s each on 4 vCPUs (AMD EPYC, Intel Xeon).", "relaxations with a learned potential, and not DFT, 3 runs (87 atoms): 28 to 57 s each on one shared H100.", "checks of the proposed structures with the learned potential PET-MAD and D3(BJ), 3 runs (87 atoms): 31 to 124 s each on 8 vCPUs (AMD EPYC, Intel Xeon).", "r²SCAN+rVV10 relaxation in our DFT code, with the learned potential PET-MAD choosing the steps, 11 runs (64 to 87 atoms): 177 to 934 s each on 16 vCPUs (AMD EPYC, Intel Xeon).", "r²SCAN+rVV10 single point in our DFT code, with a search for lower electronic states, 17 runs (64 to 87 atoms): 684 to 2,159 s each on 16 vCPUs (AMD EPYC, AMD EPYC 9755, Intel Xeon).", "r²SCAN+rVV10 relaxation of a molecule in our DFT code, with the learned potential PET-MAD choosing the steps (23 atoms): 62 s on 16 vCPUs (AMD EPYC).", "r²SCAN+rVV10 single point of a molecule in our DFT code, with a search for lower electronic states (23 atoms): 45 s on 16 vCPUs (AMD EPYC).", "r²SCAN+rVV10 search for saddles and their ends in our DFT code, with the learned potential PET-MAD choosing the steps, 3 runs (87 atoms): 2,838 to 41,535 s each on 16 vCPUs (AMD EPYC, AMD EPYC 9755).", "search for the lowest product with the learned potential PET-MAD and D3(BJ) (87 atoms): 718 s on 16 vCPUs (AMD EPYC).", "rev-vdW-DF2 single point in our DFT code, with a search for lower electronic states, 4 runs (64 to 87 atoms): 363 to 699 s each on 16 vCPUs (AMD EPYC, Intel Xeon).", "RPBE single point in our DFT code, with a search for lower electronic states, 4 runs (64 to 87 atoms): 444 to 695 s each on 16 vCPUs (AMD EPYC, Intel Xeon).", "rev-vdW-DF2 single point of a molecule in our DFT code, with a search for lower electronic states (23 atoms): 27 s on 16 vCPUs (AMD EPYC).", "RPBE single point of a molecule in our DFT code, with a search for lower electronic states (23 atoms): 22 s on 16 vCPUs (AMD EPYC).", "r²SCAN+rVV10 force constants by finite differences in our DFT code, 11 runs (23 to 87 atoms): 107 to 3,341 s each on 16 vCPUs (AMD EPYC, AMD EPYC 9755, Intel Xeon).", "rev-vdW-DF2 single points on 3 structures in our DFT code, with a search for lower electronic states, 2 runs (87 atoms): 1,193 to 2,680 s each on 16 vCPUs (AMD EPYC, AMD EPYC 9755).", "RPBE single points on 3 structures in our DFT code, with a search for lower electronic states, 2 runs (87 atoms): 1,159 to 2,337 s each on 16 vCPUs (AMD EPYC, AMD EPYC 9755).", "search for paths from the adsorbed complex with the learned potential PET-MAD and D3(BJ) (87 atoms): 2,874 s on 8 vCPUs (AMD EPYC 9755).", "r²SCAN+rVV10 search for a saddle in our DFT code, with the learned potential PET-MAD choosing the steps, 2 runs (87 atoms): 914 to 1,012 s each on 16 vCPUs (AMD EPYC 9755)."]}